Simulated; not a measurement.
{"property": "adsorption energy beyond DFT", "adsorbate": "MeOH", "adsorbate_name": "methanol", "adsorbate_formula": "CH4O", "surface": "bare W(110)", "series": ["Adsorption of water and the alcohols, ROH, on bare W(110), changing the group R", "Adsorption of MeOH on the close-packed faces of bare metals, changing the metal", "Adsorption of MeOH on the metals, nitrides and oxides that meet in selective deposition, changing the surface"], "definition": "The energy of the slab with one adsorbate, less those of the relaxed clean slab and the free adsorbate, so that a negative one means binding. It has no zero-point, thermal or spin–orbit term.", "slab": "The slab was cut from the bulk crystal, with 4 atomic layers. The lowest 2 are held at the bulk's places. Its cell has 64 W, and one adsorbate on one side, which is 0.88 per nm².", "structures": "A value beyond DFT is from single points on r²SCAN+rVV10's lattice and structures, and not at its own minimum. The structure with the adsorbate is the lowest found in which it stays whole, from poses that learned potentials proposed. Its O is bonded to 1 W of the surface.", "methods": {"RPA": "Exact exchange and the RPA's correlation on PBEsol's orbitals, with PAW, cutoffs of 570 eV for the orbitals and 200 eV for the response, and the DFT code's own corrections for that cutoff and for the mesh. It takes the whole slab, without spin, in a cell 24 Å high, with a shifted 2×2 mesh, and the free adsorbate in a box. The slab has Fermi–Dirac smearing of 0.1 eV.", "the functionals": "Plane-wave PAW DFT, with a dipole correction and Gaussian smearing of 0.2 eV, extrapolated to none. r²SCAN+rVV10 relaxed the slabs at a cutoff of 570 eV with a Γ-centred 3×3 mesh. rev-vdW-DF2, vdW-DF2 and RPBE each relaxed the lowest structure and its references again, with no search of its own (so a looser form may be lower in it) and with the slab scaled to its own lattice, at 510 eV (570 for vdW-DF2). The free adsorbate is in a box, at Γ with 0.01 eV of smearing. The DFT code's cutoffs are the middle of a smooth edge, and its single points have its search for lower electronic states. The slab's runs have no spin."}, "known_errors": {"beyond DFT": "This sort of face and adsorbate is unchecked against measurements. Against 16 measured energies of NH₃ and small organic molecules on Cu, Ag, Au and Pt, RPA erred by 0.12 eV (18%) on average, and missed our marks for changes between like cases; r²SCAN+rVV10 erred by 0.22 eV (31%) in the same cases. In tests of convergence alone, a finer mesh or a higher response cutoff moved the RPA by 0.01 eV (1%) on average.", "the functionals": "Against 16 measured energies of NH₃ and small organic molecules on Cu, Ag, Au and Pt, r²SCAN+rVV10 failed our check. It missed them by 0.22 eV on average (31% of their mean), always binding too strongly, and changes between like cases by 0.22 eV (42%). The other methods' errors in the energies were 11% in rev-vdW-DF2, 34% in vdW-DF2 and 55% in RPBE (4 cases). Against the RPA on its own structures, on Cu, Ru, Mo and TiN, r²SCAN+rVV10 bound molecules more strongly by 0.42 eV on average (44%, in 38 cases), and atoms and radicals by 0.45 eV (12%, in 17). rev-vdW-DF2 did so by 21% and 13%. In 70 random cases, two searches that were at least as thorough as this one differed by over 0.05 eV in five (by up to 1.2 eV, or about 50%), and in a sixth only one of them found a minimum with the molecule whole. So a lower structure is missed in a few per cent or more. In 25 cases, 1.3 to 2 times the area moved the energy by 0.02 eV on average (1%), and 0.19 at most. On ten metallic faces two more held layers moved CO's and O's energies by 0.06 eV on average (2%), and by 0.13 at most."}, "adsorption_energy_eV": {"RPA": -0.82, "r²SCAN+rVV10": -1.05, "rev-vdW-DF2": -0.9, "vdW-DF2": -0.69, "RPBE": -0.36}, "agreement": "All the methods agree on the sign.", "structure": {"about": "In Å, from the slab's nearest atom, with z along the outward normal.", "cell_ang": [[10.951, 0.0, 0.0], [-3.65, 10.325, 0.0], [0.0, 0.0, 24.0]], "adsorbate": ["C -0.03 1.00 3.15", "O -0.07 -0.10 2.22", "H 0.90 1.54 2.96", "H -0.88 1.67 2.98", "H -0.04 0.60 4.16", "H -0.81 -0.69 2.41"], "nearest_atoms_of_the_slab": ["W 0.00 0.00 0.00", "W -0.91 2.59 -0.13", "W -2.76 -0.02 -0.13", "W -1.84 -2.60 -0.12", "W 1.83 2.59 -0.12", "W 0.90 -2.60 -0.12", "W 2.75 0.01 -0.13", "W -3.65 2.57 -0.11", "W -0.92 -1.29 -2.27", "W 0.91 5.16 -0.11"]}, "run_times": ["the RPA on PBEsol's orbitals, in the DFT code, 2 runs (64 to 70 atoms): 236 to 256 s each on one H200.", "the RPA on PBEsol's orbitals, for the free adsorbate, in the DFT code (6 atoms): 19 s on one H100."]}